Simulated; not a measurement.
{"step": "cyclo[CH(O)CH2CHCHCHCH2CH2CH]* → cyclo[CH(O)CH2CHCHCHCHCH2CH]* + H*", "face": "Cu(111)", "about": "Part of a network of reactions for the thermal atomic layer deposition of Cu on itself. The slab was cut from the crystal at rev-vdW-DF2's lattice (a = 3.608 Å), and is 6.2 Å thick, with its lowest 50% of atoms held. In rev-vdW-DF2's tests of this slab with Cl, CO and an adatom, a finer k-mesh than the energies' moved an energy of adsorption by up to 0.02 eV (1.4%), a wider cell (where the site was the same) by 0.03 eV (2.2%), and more held layers by 0.04 eV (3.0%), where the percentages are of those energies' mean size.", "method": "Plane-wave PAW DFT in our DFT code. rev-vdW-DF2 made the structures and vibrations, from starts that learned potentials proposed, and r²SCAN+rVV10, optB88-vdW and RPBE are single points on those structures. optB88-vdW is close kin to rev-vdW-DF2, so their agreement shows little, and RPBE has no dispersion, so it binds large fragments too weakly. A star marks what is adsorbed. Each fragment is alone in its cell on a clean face, where a film that grows is crowded and rough. Energies are electronic, with no zero-point energy unless they say so. The slab is Cu64, with its lowest 32 atoms held, in a cell of 0.90 nm² by 25 Å, with a dipole correction. Its k-mesh is 2×2 shifted for structures and 4×4 shifted for energies, which are extrapolated from a Gaussian smearing of 0.2 eV. Each energy had a search for lower electronic states. rev-vdW-DF2's also tested for a magnet, and the other methods have spin only where it found one. Wavenumbers are with the slab held still, so by the reduced mass the stretch of a bond to one of its atoms is too low, by up to about half where that atom is much the lighter. Reactants and products are each at their lowest found, and apart, from runs that aren't among those timed here. Atoms count as bonded within 1.22 times the sum of their covalent radii plus 0.1 Å, and hollows of different stacking aren't told apart.", "search": "The learned potential PET-MAD began 18 scans and 40 guesses with the bonds half made, and refined the lowest, which it also tried at 24 other places. Another learned potential climbed from 32 copies of the lowest tops. DFT tried 2 of the lowest paths, and a lower one may exist. Moves between sites and conformers are taken to be faster than the step. One calculator jumped between all these structures, which is the likely cause of any warning on its trajectory's energy.", "known_errors": ["Against 15 barriers of small molecules on Ru, Rh, Ir and NiAl, derived from measurements (three are those of functionals that match molecular beams, one of them RPBE), the mean absolute error was 0.41 eV (46% of the mean size) in rev-vdW-DF2, 0.50 (55%) in r²SCAN+rVV10, 0.35 (39%) in optB88-vdW and 0.16 (18%) in RPBE. On average rev-vdW-DF2 put the 7 from the gas 0.56 eV (77%) too low, the 5 splittings on the surface 0.29 eV (31%) too low and the 3 recombinations 0.28 eV (22%) too high. In rev-vdW-DF2, 29 differences between them of over 0.2 eV (0.87 on average) were 58% off, and 86% had the right sign. So rev-vdW-DF2 missed our pass mark (0.2 eV and 25%, with differences under 50% off and 85% right in sign). RPBE met it. Trends between faces are barely tested. No measured case had a halogen, a precursor or a large ligand, or was on Mo or a silicide.", "A random 162 steps were searched again on PET-MAD alone, about three times as hard and from another seed. In rev-vdW-DF2 its top was over 0.1 eV lower (about 14% of a typical barrier) in 24, and that much higher in 11. Only 10 of the lower ones were converged saddles that lead to the products, and those were at most 0.5 eV lower.", "As a test of the program alone, VASP made r²SCAN+rVV10 single points on the same structures for 1099 steps of smaller fragments without spin. Its barriers differed from our DFT code's by a mean 0.004 eV (0.6% of their mean size), and by at most 0.03."], "outcome": "The top is a saddle that was converged on DFT's forces, with a negative curvature along its mode. DFT relaxations from its two sides gave the structures before and after it. Those could stop at 0.05 eV/Å, so either may be a shelf and no true minimum.", "top_above_the_reactants_eV": {"rev-vdW-DF2": 0.7, "r²SCAN+rVV10": 0.67, "optB88-vdW": 0.76, "RPBE": 0.79, "range": "0.12 eV, 16% of their mean size (0.09 eV without RPBE)"}, "reaction_energy_eV": {"rev-vdW-DF2": 0.13, "r²SCAN+rVV10": 0.03, "optB88-vdW": 0.16, "RPBE": 0.2, "range": "0.17 eV, 131% of their mean size (0.13 eV without RPBE)", "signs": "too near zero to tell"}, "rates": {"about": "By transition-state theory, at kT/h over the highest in free energy of the top and the two sides, with no tunnelling, diffusion or count of equivalent paths. Where two fragments meet, a constant is per site, and is to be multiplied by both coverages. The adsorbate's atoms vibrate harmonically on a rigid slab, with imaginary modes and those under 50 cm⁻¹ raised to that, which understates the entropy of what is loosely bound.", "°C": [200, 300, 400], "forward": {"rev-vdW-DF2_zero_point_change_to_the_top_eV": -0.16, "rev-vdW-DF2_prefactor_over_the_top_at_300_°C_per_s": "8.5e+12", "log10_rate_constant_per_s": {"rev-vdW-DF2": [7.0, 8.1, 8.9], "r²SCAN+rVV10": [7.3, 8.4, 9.1], "optB88-vdW": [6.4, 7.6, 8.5], "RPBE": [6.1, 7.4, 8.3], "range": [1.2, 1.0, 0.8], "range_without_RPBE": [0.9, 0.8, 0.6]}}, "backward": {"rev-vdW-DF2_zero_point_change_to_the_top_eV": -0.04, "rev-vdW-DF2_prefactor_over_the_top_at_300_°C_per_s": "5.9e+12", "log10_rate_constant_per_s": {"rev-vdW-DF2": [7.1, 8.1, 8.8], "r²SCAN+rVV10": [6.3, 7.5, 8.3], "optB88-vdW": [6.8, 7.8, 8.6], "RPBE": [6.9, 8.0, 8.7], "range": [0.8, 0.6, 0.5], "range_without_RPBE": [0.8, 0.6, 0.5]}}}, "in_rev-vdW-DF2": {"apart": {"cyclo[CH(O)CH2CHCHCHCH2CH2CH]*": "O to 2 Cu; C to 1 Cu (×4)", "H*": "H to 3 Cu", "cyclo[CH(O)CH2CHCHCHCHCH2CH]*": "O to 2 Cu; C to 1 Cu (×5)"}, "along_the_path": {"before": {"eV_against_the_top_on_the_structures_mesh": -0.6, "parting_C9–H11_Å": 1.11, "bonded": "O to 2 Cu; C to 1 Cu (×3)"}, "top": {"eV_against_the_top_on_the_structures_mesh": 0.0, "parting_C9–H11_Å": 1.58, "bonded": "O to 2 Cu; C to 1 Cu (×4); H to 1 Cu"}, "after": {"eV_against_the_top_on_the_structures_mesh": -0.38, "parting_C9–H11_Å": 2.68, "bonded": "O to 2 Cu; C to 1 Cu (×2); H to 3 Cu"}}, "at_the_top": {"bonds_to_the_slab_Å": {"O1–Cu(s)": [1.99, 1.99], "C4–Cu(s)": [2.04], "H11–Cu(s)": [1.73], "C12–Cu(s)": [2.33], "C14–Cu(s)": [2.23], "C16–Cu(s)": [2.24]}, "own_bonds_Å": {"O1–C2": 1.43, "C2–C4": 1.53, "C4–C6": 1.53, "C6–C9": 1.51, "C9–C12": 1.43, "C12–C14": 1.44, "C14–C16": 1.41, "C2–C18": 1.53, "C16–C18": 1.51}, "bader_charge_e": -1.05, "bader_charges_e": {"O1": -1.05, "C2": 0.52, "C4": -0.19, "C6": 0.05, "C9": -0.06, "C12": -0.11, "C14": -0.1, "C16": -0.11, "C18": 0.05}, "work_function_eV": {"clean": 5.02, "with_it": 3.96}, "d_band_centre_of_the_bonded_atoms_when_clean_eV": -2.44, "largest_move_of_a_slab_atom_Å": 0.19, "wavenumbers_cm-1": "997i 71 83 103 177 193 197 257 263 301 329 366 406 450 468 490 565 662 695 712 757 776 787 821 842 860 913 940 985 1000 1015 1036 1070 1110 1176 1205 1216 1232 1249 1256 1277 1282 1320 1333 1368 1386 1399 1411 1449 1465 2780 2802 2851 2897 2935 2954 2968 3000 3019 3021", "structure_Å": "O1 0.00 0.00 1.54; C2 -0.91 -0.49 2.52; H3 -0.27 -0.86 3.36; C4 -1.73 -1.68 2.01; H5 -1.01 -2.53 2.04; C6 -2.92 -2.12 2.86; H7 -2.95 -3.23 2.86; H8 -2.75 -1.84 3.92; C9 -4.32 -1.67 2.51; H10 -5.09 -2.31 2.95; H11 -4.50 -2.53 1.19; C12 -4.79 -0.33 2.34; H13 -5.88 -0.24 2.43; C14 -4.15 0.95 2.24; H15 -4.88 1.76 2.18; C16 -2.81 1.38 2.36; H17 -2.73 2.47 2.41; C18 -1.71 0.67 3.12; H19 -0.96 1.43 3.39; H20 -2.15 0.32 4.07; Cu(s) 0.56 -1.18 0.03; Cu(s) -0.75 1.09 0.05; Cu(s) -2.06 -1.24 0.05; Cu(s) -4.65 -1.15 0.16; Cu(s) -3.28 1.09 0.18"}}, "run_times": ["a search for a fragment's poses with the learned potential PET-MAD (84 atoms): 1,365 s on 16 vCPUs (Intel Xeon).", "a search for a step's saddles with the learned potential PET-MAD (84 atoms): 1,276 s on 16 vCPUs (Intel Xeon).", "rev-vdW-DF2 search for a saddle and its ends in our DFT code, with the learned potential PET-MAD choosing the steps (84 atoms): 886 s on 16 vCPUs (Intel Xeon).", "rev-vdW-DF2 relaxation of a slab in our DFT code (64 atoms): 33 s on 16 vCPUs (AMD EPYC).", "rev-vdW-DF2 single point on a slab in our DFT code, with a search for lower electronic states, 3 runs (64 to 84 atoms): 22 to 416 s each on 16 vCPUs (AMD EPYC).", "r²SCAN+rVV10 single point on a slab in our DFT code, with a search for lower electronic states, 2 runs (64 to 84 atoms): 210 to 1,527 s each on 16 vCPUs (AMD EPYC, Intel Xeon).", "optB88-vdW single point on a slab in our DFT code, with a search for lower electronic states, 2 runs (64 to 84 atoms): 73 to 180 s each on 16 vCPUs (Intel Xeon).", "RPBE single point on a slab in our DFT code, with a search for lower electronic states, 2 runs (64 to 84 atoms): 50 to 108 s each on 16 vCPUs (AMD EPYC, Intel Xeon).", "searches for saddles and their ends with a learned potential, and not DFT (84 atoms): 14 s on one shared H100.", "rev-vdW-DF2 force constants of an adsorbate by finite differences in our DFT code, 4 runs (84 atoms): 410 to 1,301 s each on 16 vCPUs (AMD EPYC, Intel Xeon)."]}